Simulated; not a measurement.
{"formula": "Nd(OH)2Cl", "space_group": "P2_1/m", "property": "quasiparticle band gap", "method": {"name": "G₀W₀ from r²SCAN, without phonons or spin–orbit coupling", "program": "our DFT code", "known_error": "In our tests on five crystals with 4f electrons in the core, to which it gave 4 to 7 eV, G₀W₀ from r²SCAN lay 0.4 to 2.2 eV above the measured gap, mostly an edge of absorption, which real 4f levels can lower."}, "notes": ["The 4f electrons of Nd are held in the core, so this is the gap between the other bands, and any 4f level inside it is missed. There is no harder PAW file with that core, so every run has the usual one for Nd.", "Excitons absorb light below this gap: by some tens of meV in a covalent semiconductor, by up to several tenths of an eV in an oxide, and by 1 to 4 eV where molecular ions or separate groups, such as NO₂⁻ or VO₄³⁻, hold them.", "Our DFT code gives the quasiparticle levels, and our own scripts extrapolate them in plane waves and k-points and interpolate them onto a denser mesh of k-points.", "The remaining notes are on the crystal's structure and ground state.", "Nd is calculated as trivalent, with its 4f electrons held in the core, so their moment and levels are left out. Its PAW file is pslibrary's, regenerated with an added f projector that was set by agreement with VASP."], "structure": {"cell": {"a": 6.226, "b": 3.889, "c": 6.863, "beta": 113.37}, "sites": [["Nd", "2e", 0.188, 0.25, 0.3655], ["O", "2e", 0.0754, 0.25, 0.6654], ["O", "2e", 0.6008, 0.25, 0.419], ["H", "2e", 0.202, 0.25, 0.8041], ["H", "2e", 0.6128, 0.25, 0.2831], ["Cl", "2e", 0.747, 0.25, 0.9412]], "relaxed_in": "r²SCAN", "starting_structure": "a measured one from the Crystallography Open Database"}, "values": {"band_gap_eV": 7.91, "gap_type": "direct", "valence_top_at": "Γ", "conduction_bottom_at": "Γ", "least_direct_gap_eV": 7.91, "numerical_error_eV": 0.09, "quasiparticle_weight_at_valence_top": 0.79, "quasiparticle_weight_at_conduction_bottom": 0.85, "gap_between_the_same_states_in_r²SCAN_eV": 5.46, "gap_between_the_same_states_with_bare_exchange_eV": 15.0}, "ground_state": {"method": "r²SCAN", "program": "our DFT code", "energy_above_hull_meV_per_atom": 0, "band_gap_eV": 5.46, "magnetic_order_without_4f_moments": "none"}, "notes_on_the_results": {"notes": ["On 45 k-points, with the screening and the empty bands cut off at 100 eV, G₀W₀'s gap is an unconverged 7.41 eV. Extrapolating the mesh, from 16 and 45 points, changes that by 0.00 eV. Extrapolating the basis, by runs with harder PAW files and cutoffs of up to 260 eV on a coarser mesh, and by a remainder that is fitted to higher cutoffs in small cells, changes it by +0.49 eV. The numerical error is about ±0.09 eV, mostly from the basis.", "Leaving out phonons usually makes so wide a gap wider than the real one, but G₀W₀ itself can fall short here, and the two errors then partly cancel: against measured gaps with the phonons' narrowing removed, G₀W₀ from r²SCAN was 0.3 eV too narrow in MgO and 0.9 in LiF.", "The remaining notes are on the crystal's structure and ground state.", "An estimate puts this formula's other structure higher. It rests on a stored DFT result in VASP's r²SCAN, shifted by a fit to the scale of our DFT code's r²SCAN. Only the shift depends on a structure that a learned potential relaxed."]}, "run_times": {"this_property": ["Our DFT code, G₀W₀@r²SCAN quasiparticle energies with their ground state, 6 runs (12 atoms): from 8 s (4 k-points, 378 bands, 100 eV screening cutoff) to 62 s (4 k-points, 1,484 bands, 260 eV screening cutoff) on 4 vCPUs, summing to 2.6 min.", "Our DFT code, r²SCAN single point with band energies (12 atoms, 60 k-points, bands at 16 k-points): 5 s on 4 vCPUs (AMD EPYC).", "Together these used 11 vCPU-minutes."]}}